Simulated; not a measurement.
{"formula": "Ba2Eu3Cu2Mn2O12", "space_group": "I4/mmm", "property": "magnetic moments under pressure", "method": {"name": "r²SCAN+U (U = 1.7 eV on Mn), from cells of slightly less and more volume with the shape and atoms relaxed, at 0 K", "program": "dft", "known_error": "In our tests of r²SCAN on three strongly magnetic metals, the net moment's fall with pressure was within 12% of the measured one in two of them, but three times too small in YFe₂, and in 29 crystals whose d ln m/d ln V was 1 or more, another meta-GGA found no magnetic order in half, and typically differed by a factor of two in the rest."}, "notes": ["The remaining notes are on the crystal's structure and ground state.", "r²SCAN puts Eu's filled 4f levels too high, which narrows the gap of a compound of divalent Eu or closes it, and its volume can be 5% too small. It also binds trivalent Eu too weakly, by about 0.6 eV for each Eu atom beyond its usual error, in our test against measurement. r²SCAN binds monovalent Cu in oxides too weakly against divalent Cu and the metal, by about 0.1 eV for each Cu atom in our test against measurement. So it makes Cu₂O unstable against CuO and Cu, though the real one is stable.", "r²SCAN+U can choose the wrong magnetic order, or give one to a crystal that really has none."], "caution": "The crystal's structure or ground state is in some doubt; see the notes after the results.", "values": {"log_moment_slope_with_log_volume": 0.08, "hydrostatic_bulk_modulus_GPa": 133}, "structure": {"cell": {"a": 3.857, "c": 35.624}, "sites": [["Ba", "4e", 0, 0, 0.1041], ["Eu", "2a", 0, 0, 0], ["Eu", "4e", 0, 0, 0.2123], ["Cu", "4e", 0, 0, 0.453], ["Mn", "4e", 0, 0, 0.3347], ["O", "4e", 0, 0, 0.2773], ["O", "4e", 0, 0, 0.386], ["O", "8g", 0, 0.5, 0.0419], ["O", "8g", 0, 0.5, 0.1698]], "relaxed_in": "r²SCAN+U (U = 1.7 eV on Mn)", "starting_structure": "a measured one from the Crystallography Open Database"}, "ground_state": {"method": "r²SCAN+U", "program": "dft", "energy_above_hull_meV_per_atom": 3, "magnetic_order": "ferrimagnetic", "kind_of_order_is_decided_in_this_method": false}, "notes_on_the_results": {"notes": ["With 2% less and more volume (steps of 0.02 in ln V), and the shape and atoms relaxed, in the same magnetic order, the pressure changes by +2.83 and −2.48 GPa, which is a bulk modulus of 133 GPa. Each 1% of volume changes a by 0.23% and c by 0.53%.", "The integral of the spin density's size, which is 1.27 μB per atom, changes by −0.17% when squeezed and by +0.16% when stretched, so d ln m/d ln V is 0.08. The net moment changes by +0.040 and −0.035 μB per formula unit.", "The remaining notes are on the crystal's structure and ground state.", "Its Eu has a moment of about 6 μB, which marks it as trivalent, or nearly so. The real trivalent ion has no moment in its ground state, since its orbital moment, which is left out here, cancels its spin. r²SCAN+U also puts its one empty majority-spin 4f level at or just above the Fermi level, which closes any real gap or makes it far too narrow.", "The magnetic order is undecided, since the lowest states are too close to rank with confidence.", "The crystal comes out as a metal with its U, which suits insulators: a U favours moments, and an order of charges or orbitals that would open a gap can be missed."]}, "run_times": {"this_property": ["r²SCAN+U relaxation in a fixed cell, 5 runs (21 atoms, 324 k-points, spin-polarised): from 51 s (4 steps) to 79 s (5 steps) on 16 vCPUs (AMD EPYC), summing to 5.5 min."]}}